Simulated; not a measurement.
{"formula": "RbSO4F", "space_group": "P-1", "property": "dielectric response", "method": {"name": "r²SCAN perturbation theory, at 0 K", "program": "dft", "known_error": "In our tests against measurements, in r²SCAN, electronic permittivities of main-group and closed-shell compounds were typically 4% too high (65 crystals), and static ones under 20 were 4% off (85, mostly measured at room temperature)."}, "notes": ["The indices and the reflectance, at normal incidence, hold well below the gap and above the vibrations, and the polarisability is by Clausius and Mossotti's relation. A single permittivity is a mean over directions, and the single index and the reflectance follow from the mean electronic permittivity. The principal indices are listed lowest first, and the birefringence is their spread.", "Tensors have x along a and y in the plane of a and b, and a Born tensor is that of the atom at its site's listed position, with a row for each direction of the field. An element's sites are numbered in the structure's order.", "The listed frequencies are harmonic, at Γ and transverse, with each degenerate set given once. Stability away from Γ wasn't calculated.", "The remaining notes are on the crystal's structure and ground state.", "The gap in r²SCAN is typically 20 to 30% too narrow, by our tests."], "values": {"static_permittivity": 4.97, "electronic_permittivity": 2.27, "ionic_permittivity": 2.7, "refractive_index": 1.51, "principal_refractive_indices": [1.462, 1.468, 1.587], "birefringence": 0.125, "reflectance_below_the_gap": 0.041, "electronic_polarisability_Å3_per_formula_unit": 7.67, "static_permittivity_tensor": [[4.88, -0.16, -0.02], [-0.16, 5.38, 0.45], [-0.02, 0.45, 4.65]], "electronic_permittivity_tensor": [[2.21, 0.06, 0.12], [0.06, 2.23, 0.14], [0.12, 0.14, 2.37]], "born_charges_e": [{"site": "Rb", "mean": 1.31, "tensor": [[1.34, 0.04, 0.02], [0.04, 1.28, -0.04], [0.07, 0.02, 1.3]]}, {"site": "S", "mean": 2.86, "tensor": [[2.99, 0.11, 0.04], [-0.14, 2.86, -0.32], [-0.28, -0.15, 2.73]]}, {"site": "O1", "mean": -1.17, "tensor": [[-1.58, -0.25, 0.25], [-0.12, -0.92, 0.06], [0.39, 0.11, -1.0]]}, {"site": "O2", "mean": -1.16, "tensor": [[-0.89, -0.05, -0.02], [0, -1.35, 0.58], [0.03, 0.37, -1.22]]}, {"site": "O3", "mean": -1.15, "tensor": [[-1.25, -0.09, -0.48], [-0.02, -0.91, -0.1], [-0.4, -0.16, -1.28]]}, {"site": "O4", "mean": -0.17, "tensor": [[-0.28, 0.32, 0.39], [0.61, -0.57, 0.38], [0.66, 0.1, 0.33]]}, {"site": "F", "mean": -0.53, "tensor": [[-0.33, -0.1, -0.21], [-0.37, -0.39, -0.57], [-0.48, -0.31, -0.86]]}], "infrared_active_frequencies_cm-1": [66, 71, 84, 90, 98, 112, 166, 244, 391, 396, 533, 548, 581, 696, 812, 1064, 1274, 1295], "permittivity_that_each_adds": [0.37, 0.42, 0.46, 0.38, 0.49, 0.25, 0.01, 0.0, 0.0, 0.0, 0.02, 0.03, 0.07, 0.04, 0.04, 0.02, 0.05, 0.05], "other_optical_frequencies_cm-1": [53, 59, 67, 69, 86, 91, 105, 113, 115, 165, 238, 388, 393, 533, 548, 600, 695, 818, 1065, 1275, 1292], "highest_polar_longitudinal_frequency_cm-1": 1338}, "structure": {"cell": {"a": 5.497, "b": 5.559, "c": 7.539, "alpha": 100.77, "beta": 105.89, "gamma": 93.71}, "sites": [["Rb", "2i", 0.1065, 0.3406, 0.2413], ["S", "2i", 0.3829, 0.225, 0.7887], ["O", "2i", 0.1652, 0.181, 0.8557], ["O", "2i", 0.3439, 0.3786, 0.6508], ["O", "2i", 0.369, 0.7305, 0.073], ["O", "2i", 0.4311, 0.9491, 0.68], ["F", "2i", 0.2046, 0.8539, 0.5213]], "relaxed_in": "r²SCAN", "starting_structure": "a calculated one from the Materials Project"}, "ground_state": {"method": "r²SCAN", "program": "dft", "energy_above_hull_meV_per_atom": 287, "magnetic_order": "none"}, "notes_on_the_results": {"notes": ["Of the 2.70 that the ions add to the mean permittivity, 0.49 comes from the vibration at 98 cm⁻¹ (kinetic energy 45% O, 41% Rb and 10% S), 0.46 from that at 84 cm⁻¹ (53% O and 29% Rb) and 0.42 from that at 71 cm⁻¹ (36% O, 34% F and 26% Rb). The lowest vibration that adds 0.1 or more is at 66 cm⁻¹ (60% O, 22% Rb and 12% F), and adds 0.37. The polar vibrations' mean frequency, weighted by what each adds and taken over inverse squares, is 87 cm⁻¹.", "The lowest optical vibration's kinetic energy is 71% Rb, 13% O and 10% F, and the highest one's 55% O and 45% S.", "The structure's symmetry forbids piezoelectricity."]}, "run_times": {"this_property": ["r²SCAN DFPT Γ-point phonons, permittivity and Born charges with their ground state (14 atoms, 48 k-points, further k-points of its own for the field's response): 35 s on 16 vCPUs (Intel Xeon)."]}}